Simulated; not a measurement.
{"formula": "GdCuPb", "space_group": "P6_3/mmc", "property": "relaxed structure and formation energy", "method": {"name": "r²SCAN", "program": "our DFT code", "known_error": "On alloys and other crystals with few anions or none in our tests, it missed measured formation enthalpies by 0.05 eV per atom and volumes by 1.5% on average. Its competing phases and elements may have used any of our builds. Put on one zero, their energies agreed within 0.13 meV per atom in nine of ten, but about one magnetic run in fifty ended in another state."}, "notes": ["A learned potential took the relaxation's first steps, and DFT finished it. No distortion of lower symmetry was looked for, except any that an order of spins or orbitals brings, so the crystal may be unstable against one.", "The values with spin–orbit coupling rest on a further run, with no atom moved and the spins started along c. All the others leave it out. In our tests on six compounds, our DFT code and VASP differed by 0.01 eV per atom on average in the coupling's effect on the formation energy.", "The hull is built from a list of measured and predicted phases of these elements, in the same method. Most of those were relaxed by a learned potential and then loosely by DFT, which in a few left the potential's cell as it was.", "In our tests the cohesive energies of 22 transition metals missed by 0.4 eV per atom on average, and a compound carries its elements' errors in proportion.", "Without spin–orbit coupling, which lowers free atoms of Tl, Pb, Bi and Po, the cohesive energy is too high.", "The states at the Fermi level are averaged over about 0.1 eV.", "The formation energy is relative to ferromagnetic hcp Gd, fcc Cu and fcc Pb.", "A real form can lie above another if it is made at high pressure or temperature. DFT can also misrank two forms, as r²SCAN puts rutile above anatase, and hcp Co above bcc.", "r²SCAN can choose the wrong magnetic order in a metal."], "structure": {"cell": {"a": 4.587, "c": 7.581}, "sites": [["Gd", "2a", 0, 0, 0], ["Cu", "2c", "1/3", "2/3", 0.25], ["Pb", "2d", "1/3", "2/3", 0.75]], "relaxed_in": "r²SCAN", "before_relaxation": {"source": "a calculated one from the Materials Project", "space_group": "P6_3/mmc", "cell": {"a": 4.583, "c": 7.594}, "sites": [["Gd", "2a", 0, 0, 0], ["Cu", "2c", "1/3", "2/3", 0.25], ["Pb", "2d", "1/3", "2/3", 0.75]]}}, "values": {"formation_energy_eV_per_atom": -0.427, "energy_above_hull_meV_per_atom": 69, "cohesive_energy_eV_per_atom": 4.0, "band_gap_eV": 0.0, "states_at_fermi_level_per_eV_per_atom": 0.2, "unenhanced_sommerfeld_coefficient_mJ_per_K2_per_mol_of_atoms": 0.48, "density_g_per_cm3": 10.29, "volume_Å3_per_atom": 23.02, "magnetic_order": "antiferromagnetic", "kind_of_order_is_decided_in_this_method": true, "net_moment_μB_per_formula_unit": 0.0, "formation_energy_with_spin_orbit_eV_per_atom": -0.443, "band_gap_with_spin_orbit_eV": 0.0, "states_at_fermi_level_with_spin_orbit_per_eV_per_atom": 0.21, "dimensions_of_bonding": 3, "is_polar": false, "nearest_neighbours_Å": {"Cu–Pb": 2.65, "Gd–Cu": 3.26}, "neighbours": {"Gd": "6 Cu at 3.26 Å, 6 Pb at 3.26 Å and 2 Gd at 3.79 Å", "Cu": "3 Pb at 2.65 Å and 6 Gd at 3.26 Å", "Pb": "3 Cu at 2.65 Å and 6 Gd at 3.26 Å"}, "lowest_mixture_of_other_formulas": [{"formula": "Gd5Pb4", "space_group": "Pnma", "share_of_atoms": 0.5, "formation_energy_eV_per_atom": -0.706, "structure_is_by_analogy": true}, {"formula": "Cu", "share_of_atoms": 0.333}, {"formula": "GdPb2", "space_group": "I4_1/amd", "share_of_atoms": 0.167, "formation_energy_eV_per_atom": -0.501, "structure_is_by_analogy": true}], "energy_above_that_mixture_meV_per_atom": 9}, "notes_on_the_results": {"notes": ["The crystal lies 69 meV per atom above another structure of this formula, one built by analogy with a form of GdAuPb, in space group F-43m. That structure has a formation energy of −0.496 eV per atom and 23.7 Å³ per atom, and is listed with 3 atoms in its primitive cell. On its own mesh of k-points, that structure's gap is zero in r²SCAN.", "The relaxed crystal is itself among the listed phases, one from the Materials Project, and the Materials Project or the COD lists a sample in its space group.", "Its electrons could fill whole bands, but these overlap the next by at least 1.40 eV."]}, "run_times": {"relaxation_and_ground_state": ["Our DFT code, r²SCAN single point, 7 runs (spin-polarised): from 9 s (6 atoms, 75 k-points) to 42 s (12 atoms, 243 k-points, light settings) on 4 vCPUs (AMD EPYC), summing to 2.4 min.", "Our DFT code, r²SCAN single point, 4 runs (12 atoms, spin-polarised): from 16 s (300 k-points, light settings) to 33 s (504 k-points) on 16 vCPUs (AMD EPYC), summing to 92 s.", "Our DFT code, r²SCAN relaxation (6 atoms, 320 k-points, spin-polarised, 4 steps): 9 s on 16 vCPUs (AMD EPYC).", "Our DFT code, r²SCAN single point with band energies (12 atoms, 504 k-points, bands at 141 k-points, spin-polarised): 51 s on 16 vCPUs (AMD EPYC).", "Our DFT code, r²SCAN single point with density of states (12 atoms, 72 k-points, 576-point k-mesh for the density of states, spin-polarised): 24 s on 16 vCPUs (AMD EPYC).", "Our DFT code, r²SCAN+SOC single point with density of states (12 atoms, 72 k-points, 576-point k-mesh for the density of states): 74 s on 16 vCPUs (AMD EPYC).", "Together these used 76 vCPU-minutes."]}}